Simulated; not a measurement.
{"formula": "BaBiMgF7", "space_group": "P2_1/c", "property": "relaxed structure and formation energy", "method": {"name": "r²SCAN", "program": "dft", "known_error": "On oxides and halides in our tests, it missed measured formation enthalpies by 0.07 eV per atom and volumes by 1% on average. Its competing phases and elements may have used any of our builds. Put on one zero, their energies agreed within 0.13 meV per atom in nine of ten, but about one magnetic run in fifty ended in another state."}, "notes": ["A learned potential took the relaxation's first steps, and DFT finished it. No distortion of lower symmetry was looked for, except any that an order of spins or orbitals brings, so the crystal may be unstable against one.", "The values with spin–orbit coupling rest on a further run, with no atom moved. All the others leave it out. In our tests on four compounds of Pb, formation energies lay 0.12 eV per atom below measured enthalpies on average without the coupling, and 0.03 below with it.", "The hull is built from a list of measured and predicted phases of these elements, in the same method. Most of those were relaxed by a learned potential and then loosely by DFT, which in a few left the potential's cell as it was.", "Without spin–orbit coupling, which lowers free atoms of Tl, Pb, Bi and Po, the cohesive energy is too high.", "A label such as F1 counts that element's sites, in the structure's order.", "The formation energy is relative to bcc Ba, rhombohedral Bi, hcp Mg and F₂ molecules.", "Our list of phases has no other structure of this formula, so none was compared.", "The relaxed crystal is itself among the listed phases, one from the Materials Project.", "Without spin–orbit coupling, the gap in r²SCAN of a compound of Pb, Bi or Po can be far wider than the real one, as it is in PbTe and Bi₂Te₃.", "With spin–orbit coupling a gap in r²SCAN is usually too narrow, so it needn't be nearer the real one than the gap without."], "caution": "Some of these results are doubtful; see the notes after them.", "structure": {"cell": {"a": 5.595, "b": 10.859, "c": 9.663, "beta": 93.56}, "sites": [["Ba", "4e", 0.247, 0.155, 0.0262], ["Bi", "4e", 0.2745, 0.5785, 0.1382], ["Mg", "4e", 0.2067, 0.6483, 0.7937], ["F", "4e", 0.0037, 0.7096, 0.2268], ["F", "4e", 0.077, 0.1128, 0.5914], ["F", "4e", 0.0922, 0.551, 0.6383], ["F", "4e", 0.3178, 0.7292, 0.9707], ["F", "4e", 0.3535, 0.0016, 0.3845], ["F", "4e", 0.3948, 0.5198, 0.35], ["F", "4e", 0.478, 0.7492, 0.2254]], "relaxed_in": "r²SCAN", "before_relaxation": {"source": "a calculated one from the Alexandria database", "space_group": "P2_1/c", "cell": {"a": 5.75, "b": 10.927, "c": 9.842, "beta": 94.47}, "sites": [["Ba", "4e", 0.249, 0.1518, 0.0312], ["Bi", "4e", 0.2794, 0.5773, 0.1361], ["Mg", "4e", 0.2067, 0.6501, 0.7934], ["F", "4e", 0.011, 0.7034, 0.2276], ["F", "4e", 0.0732, 0.1123, 0.5951], ["F", "4e", 0.0977, 0.5573, 0.6334], ["F", "4e", 0.3254, 0.727, 0.9717], ["F", "4e", 0.3539, 0.0019, 0.3835], ["F", "4e", 0.3921, 0.515, 0.348], ["F", "4e", 0.4761, 0.746, 0.2287]]}}, "values": {"formation_energy_eV_per_atom": -3.436, "energy_above_hull_meV_per_atom": 43, "cohesive_energy_eV_per_atom": 4.65, "band_gap_eV": 5.92, "gap_is_direct": false, "least_direct_gap_eV": 5.99, "density_g_per_cm3": 5.71, "volume_Å3_per_atom": 14.65, "magnetic_order": "none", "formation_energy_with_spin_orbit_eV_per_atom": -3.376, "band_gap_with_spin_orbit_eV": 4.98, "least_direct_gap_with_spin_orbit_eV": 4.98, "dimensions_of_bonding": 3, "is_polar": false, "nearest_neighbours_Å": {"Mg–F": 1.91, "Bi–F": 2.21, "Ba–F": 2.65}, "neighbours": {"Ba": "10 F at 2.65 to 3.13 Å [1 more F at 3.40 Å]", "Bi": "8 F at 2.21 to 2.90 Å [1 more F at 3.38 Å]", "Mg": "6 F at 1.91 to 2.03 Å [MgF₆ octahedron, angles 80 to 107°]", "F1 and F7": "1 Mg at 2.00 to 2.03 Å, 1 Bi at 2.28 to 2.31 Å and 2 Ba at 2.90 to 3.13 Å", "F2": "1 Mg at 2.03 Å, 2 Bi at 2.38 and 2.90 Å and 1 Ba at 2.78 Å", "F3": "1 Mg at 1.91 Å and 2 Ba at 2.65 Å", "F4": "1 Mg at 1.99 Å, 1 Bi at 2.32 Å and 1 Ba at 2.74 Å", "F5": "1 Mg at 2.00 Å and 2 Bi at 2.27 and 2.66 Å", "F6": "1 Bi at 2.21 Å and 2 Ba at 2.70 and 2.71 Å"}, "shortest_distances_of_other_pairs_Å": {"Bi–Mg": 3.36, "Ba–Mg": 3.82}, "lowest_mixture_of_other_formulas": [{"formula": "Ba4Bi3F17", "space_group": "P1", "share_of_atoms": 0.6, "formation_energy_eV_per_atom": -3.446, "structure_is_from": "the Materials Project"}, {"formula": "MgF2", "space_group": "P4_2/mnm", "share_of_atoms": 0.3, "formation_energy_eV_per_atom": -3.835, "structure_is_from": "the Materials Project"}, {"formula": "BiF3", "space_group": "Pnma", "share_of_atoms": 0.1, "formation_energy_eV_per_atom": -2.612, "structure_is_from": "the Materials Project"}], "energy_above_that_mixture_meV_per_atom": 43}, "notes_on_the_results": {"notes": ["Through its 10 F, Ba shares edges with 4 Ba, 3 Bi and 3 Mg, and corners with 3 Bi and 2 Mg. Through its 8 F, Bi shares a face with 1 Mg, edges with 3 Ba, 2 Bi and 1 Mg, and corners with 3 Ba and 2 Mg. Through its 6 F, Mg shares a face with 1 Bi, edges with 3 Ba and 1 Bi, and corners with 2 Ba and 2 Bi.", "No moments survive from a start with parallel spins.", "The band gap is indirect, from the zone-boundary point k = (0.5, 0, 0) to the zone-boundary point k = (0.5, 0.5, 0). At their nearest, the two edges' k-points lie 0.29 Å⁻¹ apart. The least direct gap lies at a point near k = (0.5, 0.22, 0). Here k is in the reciprocal axes of the conventional cell.", "Its band edges weren't searched for again with spin–orbit coupling, so its gap with that may be too wide."]}, "run_times": {"relaxation_and_ground_state": ["The learned potential PET-MAD, first guess at the structure, which DFT may not use (40 atoms): 14 s on 4 vCPUs (Intel Xeon).", "r²SCAN single point, 2 runs (40 atoms): 14 s (20 k-points, spin-polarised) and 23 s (72 k-points) on 16 vCPUs (AMD EPYC).", "r²SCAN single point (40 atoms, 12 k-points): 21 s on 4 vCPUs (AMD EPYC).", "r²SCAN relaxation (40 atoms, 20 k-points, 6 steps): 18 s on 16 vCPUs (AMD EPYC).", "r²SCAN single point with band energies, 3 runs (40 atoms, 20 k-points): from 13 s (bands at 9 k-points) to 47 s (bands at 75 k-points) on 16 vCPUs (AMD EPYC), summing to 79 s.", "r²SCAN+SOC single point with band energies (40 atoms, 12 k-points, bands at 15 k-points): 38 s on 16 vCPUs (AMD EPYC).", "Together these used 48 vCPU-minutes."]}}